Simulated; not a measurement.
{"formula": "Ni3Ir", "space_group": "P6_3/mmc", "property": "Bader charges", "method": {"name": "r²SCAN, with Bader's analysis of the density", "program": "our DFT code", "known_error": "In our tests on over 100 crystals, our DFT code's and VASP's mean charges of an element differed by 0.01 e in the median, and by about 0.3 e at most, in perchlorates, where our DFT code's match a calculation with all the electrons."}, "notes": ["A Bader charge is not an oxidation state: in a salt it's usually smaller, and in an alloy it also counts how the atoms share the space.", "Our own script averages the atoms' charges, and gives any maximum of the density on a bond between two like atoms of a non-metal or metalloid to those atoms.", "Electrons between the atoms, as in an electride, count as an atom's unless the density has a maximum there.", "The values leave out spin–orbit coupling.", "The remaining notes are on the crystal's structure and ground state.", "The magnetic orders were compared without spin–orbit coupling, which is strong on Ir, and can change which is lowest.", "r²SCAN can give a metal moments that are too large, or that the real one lacks, and can choose the wrong order."], "structure": {"cell": {"a": 5.092, "c": 4.147}, "sites": [["Ni", "6h", 0.8351, 0.6702, 0.25], ["Ir", "2c", "1/3", "2/3", 0.25]], "relaxed_in": "r²SCAN", "starting_structure": "a calculated one from the Alexandria database"}, "values": {"mean_charges_e": {"Ni": 0.17, "Ir": -0.51}, "mean_basin_volumes_Å3": {"Ni": 10.1, "Ir": 16.2}}, "ground_state": {"method": "r²SCAN", "program": "our DFT code", "energy_above_hull_meV_per_atom": 54, "magnetic_order": "ferromagnetic"}, "notes_on_the_results": {"notes": ["The remaining notes are on the crystal's structure and ground state.", "Another structure of this formula, one from Alexandria in space group Pnma, lies 39 meV per atom below the crystal."]}, "run_times": {"this_property": ["Our DFT code, r²SCAN single point with Bader charges (8 atoms, 1,200 k-points, spin-polarised): 1.8 min on 4 vCPUs (Intel Xeon)."]}}